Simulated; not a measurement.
{"formula": "VMn2Zn", "space_group": "P4/mmm", "property": "optical response and colour of a metal", "method": {"name": "r²SCAN", "program": "dft", "known_error": "In our tests on 21 metals, its reflectance near 633 nm missed the measured one by 4 percentage points in the median, but by 19 to 28 in copper, TiN and AuAl₂, and in an earlier test by 38 in VN."}, "notes": ["The spectrum is that of independent particles, without local fields or spin–orbit coupling. The free electrons' damping isn't calculated, but taken as 0.1 eV. The transitions between bands are smeared by 0.1 eV, and their lifetimes, which would smooth peaks and dips, are left out.", "A reflectance is a flat surface's at normal incidence, and the colour is that of its mirror reflection in daylight. They and ε are means over polarisations. The film is free-standing and has that mean ε, and the sunlight is AM1.5G. The sphere is far smaller than the wavelength, and a value for a range is a mean over photon energy.", "These are the figures of the magnetic order that is given, and can change much with that order. The plasma energy and colour can be far off if the moments are false.", "The lowest plasmon is taken as the first energy at which ε₁ rises through zero with an ε₂ under 2, or under 5 if that zero is sharp. The strongest peak of energy loss can lie far higher. Over 8 eV ε₁ often grazes zero, so the plasmon can be many eV wide, and another zero could have counted. Its energy hasn't been tested against measurement.", "The remaining notes are on the crystal's structure and ground state.", "r²SCAN can give a metal moments that are too large, or that the real one lacks, and can choose the wrong order.", "r²SCAN's large moments on Mn made several metals' volumes over 5% too large in our tests."], "structure": {"cell": {"a": 4.22, "c": 3.085}, "sites": [["V", "1a", 0, 0, 0], ["Mn", "2e", 0, 0.5, 0.5], ["Zn", "1c", 0.5, 0.5, 0]], "relaxed_in": "r²SCAN", "starting_structure": "a calculated one from the Alexandria database"}, "values": {"unscreened_plasma_energy_of_free_electrons_eV": 4.49, "least_unscreened_plasma_energy_over_polarisations_eV": 3.51, "polarisation_of_plasmon_and_onset": "across c", "lowest_plasmon_eV": 15.13, "interband_onset_eV": null, "reflectance_percent": {"450 nm": 52, "550 nm": 50, "633 nm": 50, "650 nm": 50}, "permittivity_at_633_nm": {"ε1": 5.6, "ε2": 20}, "interband_ε2": {"0.5 eV": 27, "0.75 eV": 24, "1 eV": 20, "1.25 eV": 17, "1.5 eV": 19, "2 eV": 19, "3 eV": 18, "5 eV": 7.5}, "colour_CIELAB": {"L*": 76, "a*": 0, "b*": -2, "C*": 2}, "sunlight_absorbed_by_an_opaque_piece_percent": 46, "daylight_through_a_10_nm_film_percent": 22, "width_of_hyperbolic_range_eV": 0.0, "absorption_of_a_small_sphere_in_water_um2_per_um3": {"400 to 700 nm": 12, "700 to 1350 nm": 6.3}, "mean_interband_ε2_from_800_to_2500_nm": 21}, "ground_state": {"method": "r²SCAN", "program": "dft", "energy_above_hull_meV_per_atom": 90, "magnetic_order": "ferrimagnetic"}, "notes_on_the_results": {"notes": ["The free electrons' plasma energy is 4.49 eV (4.9 across c and 3.5 along c). The plasmon is given for light polarised across c, where the crystal conducts best. That polarisation's ε₁ first rises through zero at 1.17 eV, but with an ε₂ of 14 that is too damped to count as a plasmon. The lowest zero that is sharp, or has little loss, is the plasmon at 15.13 eV.", "Up to 8 eV, the mean ε₂ of the transitions between bands has a local peak of 5.7 at 7.1 eV. For light polarised across c, the ε₂ of the transitions between bands is already over 1 at 0.3 eV, the lowest energy that is looked at, so no onset is given. A clear window, in which it stays under 1 just above the plasmon, is looked for only where the plasmon lies under 5 eV.", "At 633 nm, depending on the polarisation, it reflects 47% across c and 56% along c, a contrast of 9 points.", "The absorption of a small sphere of it in water has no strong, clear peak between 0.5 and 5 eV, but rises to 70 μm² per μm³ by 5 eV. The sphere's plasmon needs ε₁ near −3.5 and a small ε₂.", "From 0.53 eV to 1.17 eV, ε₁ is negative for one polarisation and positive for another, and that is the widest of several such stretches. But to count as hyperbolic it has to be larger in size than ε₂ in both, and no such range is 0.05 eV wide. Within that stretch it comes nearest at 0.92 eV, where ε is −15 + 18i across c and 14 + 33i along c.", "The remaining notes are on the crystal's structure and ground state.", "The crystal lies 90 meV per atom above another structure of this formula, one from our own calculations in space group P4/mmm too but with its atoms arranged differently."]}, "run_times": {"this_property": ["r²SCAN single point with independent-particle optics (4 atoms, 3,630 k-points, 1,815-point k-mesh for the optics, 64 bands, k·p interpolation between the k-points, spin-polarised): 52 s on 4 vCPUs (AMD EPYC)."]}}